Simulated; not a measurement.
{"series": "Responses to fields and strains: Al0.67Sc0.33N with 3 X on cation sites and 1 cation vacancy, in a cell of 48 formula units, stress-free", "what_changes": "the element X", "about": "These values are gathered from the members' own records, and the series may have further members that aren't given here. A pair of members is compared in the methods that have both. The methods disagree on it if two put it in opposite orders, each by more than any stated margin, and it's otherwise too close to tell if one is within that margin. Signs are counted likewise. A percentage is null where the mean size is within the margin. Agreement between methods doesn't show that they're right.", "quantities": [{"quantity": "the wurtzite phase's static permittivity along c", "methods_and_checks": ["DFT, for one domain at 0 K, from structures that the learned potential PET-MAD proposed. Each functional has its own relaxations. Against measurements, the static permittivity of stress-free cells in r²SCAN+rVV10 had errors of −35 to +15% (9 values) in AlN and its alloys."], "members": [{"member": "Hf", "r²SCAN+rVV10": 14.26, "r²SCAN": 14.22, "PBEsol": 15.53, "LDA": 15.43, "HSE06": 14.08}, {"member": "Ti", "r²SCAN+rVV10": 17.54, "r²SCAN": 17.63, "PBEsol": 19.4, "LDA": 19.39, "HSE06": 17.36}, {"member": "Si", "r²SCAN+rVV10": 13.17, "r²SCAN": 13.08, "PBEsol": 14.08, "LDA": 13.96, "HSE06": 12.87}, {"member": "Ge", "r²SCAN+rVV10": 13.43, "r²SCAN": 13.4, "PBEsol": 14.46, "LDA": 14.26, "HSE06": 13.16}], "agreement": {"margin": 0.05, "all methods": {"on_each_member's_sign": {"agree": 4, "disagree": 0}, "on_each_pair's_order": {"agree": 6, "disagree": 0}}, "r²SCAN against r²SCAN+rVV10": {"on_each_member's_sign": {"agree": 4, "disagree": 0}, "on_each_pair's_order": {"agree": 6, "disagree": 0}, "mean_difference": -0.0175, "mean_absolute_difference_as_percent_of_the_mean_size": 0.4, "mean_absolute_difference_in_changes_between_members_as_percent_of_their_mean_size": 3.9}, "PBEsol against r²SCAN+rVV10": {"on_each_member's_sign": {"agree": 4, "disagree": 0}, "on_each_pair's_order": {"agree": 6, "disagree": 0}, "mean_difference": 1.27, "mean_absolute_difference_as_percent_of_the_mean_size": 8.7, "mean_absolute_difference_in_changes_between_members_as_percent_of_their_mean_size": 22.2}, "LDA against r²SCAN+rVV10": {"on_each_member's_sign": {"agree": 4, "disagree": 0}, "on_each_pair's_order": {"agree": 6, "disagree": 0}, "mean_difference": 1.16, "mean_absolute_difference_as_percent_of_the_mean_size": 7.9, "mean_absolute_difference_in_changes_between_members_as_percent_of_their_mean_size": 25.3}, "HSE06 against r²SCAN+rVV10": {"on_each_member's_sign": {"agree": 4, "disagree": 0}, "on_each_pair's_order": {"agree": 6, "disagree": 0}, "mean_difference": -0.232, "mean_absolute_difference_as_percent_of_the_mean_size": 1.6, "mean_absolute_difference_in_changes_between_members_as_percent_of_their_mean_size": 3.2}}}, {"quantity": "the wurtzite phase's e33, in C/m²", "methods_and_checks": ["DFT, for one domain at 0 K, from structures that the learned potential PET-MAD proposed. Each functional has its own relaxations. Against measurements, the constants e of stress-free cells in r²SCAN+rVV10 had errors of −13 to +24% (14 values) in AlN and its alloys."], "members": [{"member": "Hf", "r²SCAN+rVV10": 2.69, "r²SCAN": 2.57, "PBEsol": 2.95, "LDA": 3.14, "HSE06": 2.7}, {"member": "Ti", "r²SCAN+rVV10": 3.04, "r²SCAN": 2.89, "PBEsol": 3.5, "LDA": 3.77, "HSE06": 3.04}, {"member": "Si", "r²SCAN+rVV10": 2.4, "r²SCAN": 2.28, "PBEsol": 2.53, "LDA": 2.69, "HSE06": 2.38}, {"member": "Ge", "r²SCAN+rVV10": 2.52, "r²SCAN": 2.44, "PBEsol": 2.69, "LDA": 2.81, "HSE06": 2.53}], "agreement": {"margin": 0.015, "all methods": {"on_each_member's_sign": {"agree": 4, "disagree": 0}, "on_each_pair's_order": {"agree": 6, "disagree": 0}}, "r²SCAN against r²SCAN+rVV10": {"on_each_member's_sign": {"agree": 4, "disagree": 0}, "on_each_pair's_order": {"agree": 6, "disagree": 0}, "mean_difference": -0.118, "mean_absolute_difference_as_percent_of_the_mean_size": 4.4, "mean_absolute_difference_in_changes_between_members_as_percent_of_their_mean_size": 10.0}, "PBEsol against r²SCAN+rVV10": {"on_each_member's_sign": {"agree": 4, "disagree": 0}, "on_each_pair's_order": {"agree": 6, "disagree": 0}, "mean_difference": 0.255, "mean_absolute_difference_as_percent_of_the_mean_size": 9.6, "mean_absolute_difference_in_changes_between_members_as_percent_of_their_mean_size": 51.7}, "LDA against r²SCAN+rVV10": {"on_each_member's_sign": {"agree": 4, "disagree": 0}, "on_each_pair's_order": {"agree": 6, "disagree": 0}, "mean_difference": 0.44, "mean_absolute_difference_as_percent_of_the_mean_size": 16.5, "mean_absolute_difference_in_changes_between_members_as_percent_of_their_mean_size": 70.8}, "HSE06 against r²SCAN+rVV10": {"on_each_member's_sign": {"agree": 4, "disagree": 0}, "on_each_pair's_order": {"agree": 6, "disagree": 0}, "mean_difference": 0.0, "mean_absolute_difference_as_percent_of_the_mean_size": 0.4, "mean_absolute_difference_in_changes_between_members_as_percent_of_their_mean_size": 4.8}}}, {"quantity": "the wurtzite phase's d33 with its plane clamped, in pm/V", "methods_and_checks": ["DFT, for one domain at 0 K, from structures that the learned potential PET-MAD proposed. Each functional has its own relaxations. Against measurements, the constants d of stress-free cells in r²SCAN+rVV10 had errors of −22 to +28% (9 values) in AlN and its alloys."], "members": [{"member": "Hf", "r²SCAN+rVV10": 14.22, "r²SCAN": 13.34, "PBEsol": 18.08, "LDA": 19.07, "HSE06": 14.43}, {"member": "Ti", "r²SCAN+rVV10": 18.0, "r²SCAN": 17.02, "PBEsol": 24.68, "LDA": 26.23, "HSE06": 18.5}, {"member": "Si", "r²SCAN+rVV10": 11.78, "r²SCAN": 10.98, "PBEsol": 14.03, "LDA": 14.69, "HSE06": 11.67}, {"member": "Ge", "r²SCAN+rVV10": 12.47, "r²SCAN": 11.97, "PBEsol": 15.04, "LDA": 15.23, "HSE06": 12.66}], "agreement": {"margin": 0.05, "all methods": {"on_each_member's_sign": {"agree": 4, "disagree": 0}, "on_each_pair's_order": {"agree": 6, "disagree": 0}}, "r²SCAN against r²SCAN+rVV10": {"on_each_member's_sign": {"agree": 4, "disagree": 0}, "on_each_pair's_order": {"agree": 6, "disagree": 0}, "mean_difference": -0.79, "mean_absolute_difference_as_percent_of_the_mean_size": 5.6, "mean_absolute_difference_in_changes_between_members_as_percent_of_their_mean_size": 7.4}, "PBEsol against r²SCAN+rVV10": {"on_each_member's_sign": {"agree": 4, "disagree": 0}, "on_each_pair's_order": {"agree": 6, "disagree": 0}, "mean_difference": 3.84, "mean_absolute_difference_as_percent_of_the_mean_size": 27.2, "mean_absolute_difference_in_changes_between_members_as_percent_of_their_mean_size": 71.4}, "LDA against r²SCAN+rVV10": {"on_each_member's_sign": {"agree": 4, "disagree": 0}, "on_each_pair's_order": {"agree": 6, "disagree": 0}, "mean_difference": 4.69, "mean_absolute_difference_as_percent_of_the_mean_size": 33.2, "mean_absolute_difference_in_changes_between_members_as_percent_of_their_mean_size": 89.9}, "HSE06 against r²SCAN+rVV10": {"on_each_member's_sign": {"agree": 4, "disagree": 0}, "on_each_pair's_order": {"agree": 6, "disagree": 0}, "mean_difference": 0.197, "mean_absolute_difference_as_percent_of_the_mean_size": 1.8, "mean_absolute_difference_in_changes_between_members_as_percent_of_their_mean_size": 9.1}}}, {"quantity": "the wurtzite phase's thickness coupling kt², in %", "methods_and_checks": ["DFT, for one domain at 0 K, from structures that the learned potential PET-MAD proposed. Each functional has its own relaxations. Against measurements, the coupling of stress-free cells in r²SCAN+rVV10 had errors of −4 to +94% (7 values) in AlN and its alloys."], "members": [{"member": "Hf", "r²SCAN+rVV10": 23.3, "r²SCAN": 21.4, "PBEsol": 28.0, "LDA": 30.5, "HSE06": 23.8}, {"member": "Ti", "r²SCAN+rVV10": 26.1, "r²SCAN": 24.0, "PBEsol": 33.4, "LDA": 36.6, "HSE06": 26.8}, {"member": "Si", "r²SCAN+rVV10": 19.5, "r²SCAN": 17.8, "PBEsol": 22.2, "LDA": 24.3, "HSE06": 19.6}, {"member": "Ge", "r²SCAN+rVV10": 20.9, "r²SCAN": 19.7, "PBEsol": 24.0, "LDA": 25.3, "HSE06": 21.6}], "agreement": {"margin": 0.15, "all methods": {"on_each_member's_sign": {"agree": 4, "disagree": 0}, "on_each_pair's_order": {"agree": 6, "disagree": 0}}, "r²SCAN against r²SCAN+rVV10": {"on_each_member's_sign": {"agree": 4, "disagree": 0}, "on_each_pair's_order": {"agree": 6, "disagree": 0}, "mean_difference": -1.73, "mean_absolute_difference_as_percent_of_the_mean_size": 7.7, "mean_absolute_difference_in_changes_between_members_as_percent_of_their_mean_size": 13.1}, "PBEsol against r²SCAN+rVV10": {"on_each_member's_sign": {"agree": 4, "disagree": 0}, "on_each_pair's_order": {"agree": 6, "disagree": 0}, "mean_difference": 4.45, "mean_absolute_difference_as_percent_of_the_mean_size": 19.8, "mean_absolute_difference_in_changes_between_members_as_percent_of_their_mean_size": 69.4}, "LDA against r²SCAN+rVV10": {"on_each_member's_sign": {"agree": 4, "disagree": 0}, "on_each_pair's_order": {"agree": 6, "disagree": 0}, "mean_difference": 6.73, "mean_absolute_difference_as_percent_of_the_mean_size": 30.0, "mean_absolute_difference_in_changes_between_members_as_percent_of_their_mean_size": 93.2}, "HSE06 against r²SCAN+rVV10": {"on_each_member's_sign": {"agree": 4, "disagree": 0}, "on_each_pair's_order": {"agree": 6, "disagree": 0}, "mean_difference": 0.5, "mean_absolute_difference_as_percent_of_the_mean_size": 2.2, "mean_absolute_difference_in_changes_between_members_as_percent_of_their_mean_size": 9.0}}}, {"quantity": "the wurtzite phase's C33, in GPa", "methods_and_checks": ["DFT, for one domain at 0 K, from structures that the learned potential PET-MAD proposed. Each functional has its own relaxations. Against measurements, the stiffness of stress-free cells in r²SCAN+rVV10 had errors of −16 to +14% (19 values) in AlN and its alloys."], "members": [{"member": "Hf", "r²SCAN+rVV10": 189.0, "r²SCAN": 193.0, "PBEsol": 163.0, "LDA": 165.0, "HSE06": 187.0}, {"member": "Ti", "r²SCAN+rVV10": 169.0, "r²SCAN": 170.0, "PBEsol": 142.0, "LDA": 144.0, "HSE06": 164.0}, {"member": "Si", "r²SCAN+rVV10": 204.0, "r²SCAN": 207.0, "PBEsol": 181.0, "LDA": 183.0, "HSE06": 204.0}, {"member": "Ge", "r²SCAN+rVV10": 202.0, "r²SCAN": 204.0, "PBEsol": 179.0, "LDA": 185.0, "HSE06": 200.0}], "agreement": {"margin": 1.5, "all methods": {"on_each_member's_sign": {"agree": 4, "disagree": 0}, "on_each_pair's_order": {"agree": 5, "disagree": 1}}, "r²SCAN against r²SCAN+rVV10": {"on_each_member's_sign": {"agree": 4, "disagree": 0}, "on_each_pair's_order": {"agree": 6, "disagree": 0}, "mean_difference": 2.5, "mean_absolute_difference_as_percent_of_the_mean_size": 1.3, "mean_absolute_difference_in_changes_between_members_as_percent_of_their_mean_size": 8.5}, "PBEsol against r²SCAN+rVV10": {"on_each_member's_sign": {"agree": 4, "disagree": 0}, "on_each_pair's_order": {"agree": 6, "disagree": 0}, "mean_difference": -24.8, "mean_absolute_difference_as_percent_of_the_mean_size": 13.0, "mean_absolute_difference_in_changes_between_members_as_percent_of_their_mean_size": 12.7}, "LDA against r²SCAN+rVV10": {"on_each_member's_sign": {"agree": 4, "disagree": 0}, "on_each_pair's_order": {"agree": 5, "disagree": 1}, "mean_difference": -21.8, "mean_absolute_difference_as_percent_of_the_mean_size": 11.4, "mean_absolute_difference_in_changes_between_members_as_percent_of_their_mean_size": 22.9}, "HSE06 against r²SCAN+rVV10": {"on_each_member's_sign": {"agree": 4, "disagree": 0}, "on_each_pair's_order": {"agree": 6, "disagree": 0}, "mean_difference": -2.25, "mean_absolute_difference_as_percent_of_the_mean_size": 1.2, "mean_absolute_difference_in_changes_between_members_as_percent_of_their_mean_size": 12.7}}}]}